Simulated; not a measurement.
{"material": "amorphous Zr₅₆Ba₄₄ oxide", "nominal_atomic_percent": {"Ba": 17.19, "O": 60.94, "Zr": 21.88}, "how_its_cells_were_made": "The learned potential PET-MAD-S 1.6 cooled 6 melts of about 100 atoms (starting temperature 4200 to 4500 K) at 92 to 99 K/ps, with its pressure corrected to DFT's, to 45% of their starting temperature, and then to 300 K in a few ps. VASP, in r²SCAN+rVV10 without spin, then relaxed each glass's atoms and volume at 0 K. Springs kept the hot anions from pairing. So fast a quench leaves more disorder than a real glass has, and the composition may really crystallise or unmix.", "cell": "Number 5 of 6. One cell's values scatter about the glass's.", "atoms_in_the_cell": {"Ba": 17, "O": 61, "Zr": 22}, "structure": {"method": "A learned potential's quench, last relaxed in r²SCAN+rVV10 by our DFT code.", "cubic_cell_side_angstrom": 11.78, "positions_angstrom": {"Ba": [[5.32, 7.78, 10.36], [3.28, 4.37, 5.25], [0.51, 4.89, 2.85], [11.2, 6.52, 11.21], [8.09, 11.02, 3.28], [0.17, 8.77, 2.45], [2.13, 9.91, 10.87], [4.3, 7.08, 2.17], [9.12, 4.0, 1.79], [4.11, 1.3, 9.65], [11.02, 6.44, 6.74], [11.41, 10.28, 6.18], [8.1, 7.6, 2.19], [2.42, 0.61, 5.64], [8.48, 3.21, 9.32], [2.62, 2.02, 1.27], [7.66, 3.9, 5.4]], "O": [[11.14, 9.52, 11.08], [9.7, 9.78, 1.71], [9.38, 8.75, 7.27], [10.43, 6.43, 1.98], [3.16, 9.76, 5.96], [4.52, 1.97, 5.25], [6.85, 5.93, 3.85], [2.39, 6.31, 3.77], [9.72, 6.89, 9.14], [3.79, 5.91, 9.11], [6.41, 5.95, 0.69], [7.27, 2.98, 0.36], [6.78, 5.64, 9.04], [1.98, 3.03, 10.26], [0.16, 11.5, 1.96], [1.01, 4.71, 0.19], [6.35, 0.64, 1.88], [11.53, 2.74, 1.47], [8.15, 9.02, 9.61], [0.66, 1.61, 7.28], [4.64, 7.82, 4.83], [1.01, 5.33, 8.98], [7.6, 8.57, 4.78], [4.4, 0.15, 7.37], [3.66, 4.95, 0.76], [5.83, 10.62, 5.63], [4.82, 3.85, 10.42], [5.01, 3.18, 2.32], [2.77, 9.13, 3.36], [9.44, 2.97, 6.89], [4.2, 9.04, 0.42], [6.34, 8.4, 7.38], [0.3, 8.27, 8.57], [1.86, 11.66, 9.08], [11.75, 0.86, 11.15], [5.78, 9.49, 2.68], [3.68, 0.07, 0.18], [11.31, 2.7, 9.23], [11.39, 0.72, 4.91], [5.35, 10.32, 9.39], [9.3, 0.92, 1.54], [7.27, 11.45, 7.67], [4.15, 11.73, 3.21], [10.64, 10.95, 8.54], [3.41, 8.72, 8.61], [5.42, 5.34, 6.46], [9.14, 10.92, 5.47], [10.05, 4.11, 11.24], [2.18, 6.67, 6.68], [6.19, 2.74, 7.61], [6.83, 1.13, 10.16], [2.14, 7.03, 10.77], [6.68, 10.73, 11.76], [3.26, 3.51, 7.76], [6.98, 1.41, 4.68], [8.98, 11.64, 10.87], [0.36, 8.17, 4.93], [8.18, 6.27, 6.55], [10.4, 3.1, 4.03], [0.53, 4.08, 6.3], [1.5, 2.18, 3.53]], "Zr": [[2.1, 7.2, 8.63], [11.02, 2.52, 5.9], [7.25, 10.94, 9.7], [4.67, 9.88, 7.49], [11.5, 1.4, 3.01], [5.61, 4.2, 0.5], [5.12, 4.55, 8.29], [6.02, 1.02, 6.54], [2.34, 7.86, 5.04], [7.89, 9.82, 6.37], [7.95, 7.15, 8.31], [7.59, 0.96, 0.3], [6.41, 7.0, 5.42], [10.44, 11.19, 0.48], [5.02, 10.7, 1.1], [4.5, 9.87, 4.17], [2.71, 4.99, 10.79], [11.72, 3.07, 11.25], [1.29, 3.52, 8.19], [5.38, 1.58, 3.44], [10.29, 9.1, 9.26], [0.11, 0.64, 9.11]]}}, "density": {"method": "The volume that VASP's r²SCAN+rVV10 gave after the learned potential's quench.", "known_error": "It was 4% from the measured density (root mean square) in 45 oxide glasses and dense films.", "g_per_cm3": 5.4}, "thermal_conductivity": {"method": "Calculated by the harmonic theory of Allen and Feldman, in r²SCAN+rVV10 without spin, by our plane-wave PAW DFT code. That relaxed the cell's atoms again at its volume, to 0.003 eV/Å, and found its force constants by perturbation theory, at 500 eV and Γ. They were interpolated to 4×4×4 wavevectors, with the long-ranged forces of the Born charges. A mode's diffusivity sums its couplings to the others by the heat flux, and we gave that sum's delta function a Gaussian's standard deviation of 0.92 meV, which is four spacings of the lower half of the modes. The modes have Bose–Einstein statistics, and the structure is frozen at every temperature. Anharmonicity, the long free paths of sound waves, any electrons' heat and a film's interfaces are left out.", "known_error": "It usually reads low, and it failed its check on films. For about 55 bulk oxide glasses at room temperature, it gave a median 0.8 of the measured value, and 0.65 to 1.1 for eight in ten. About a quarter of those were measured as diffusivities, which we multiplied by our own heat capacities. For 19 oxide and nitride films the median was 0.8 too, but that range was 0.5 to 1.6, and it predicted the changes between one laboratory's films no better than assuming none. In–Zn and In–Ga–Zn oxides read 0.45 to 0.75, and no oxide of Hf or Zr could be checked. Other temperatures are nearly unchecked, and the cold values can be much lower still, as Si₃N₄'s was at 100 K.", "at_300_k_w_per_m_k": 0.609, "along_x_y_and_z_at_300_k_w_per_m_k": [0.564, 0.628, 0.635], "by_temperature_w_per_m_k": {"100 K": 0.331, "150 K": 0.443, "200 K": 0.52, "250 K": 0.573, "300 K": 0.609, "400 K": 0.652, "500 K": 0.675, "600 K": 0.689}}, "dielectric_response": {"method": "Perturbation theory in r²SCAN+rVV10 by our DFT code, on a shifted 2×2×2 mesh, with the ions' part from the harmonic modes at Γ. One soft mode can dominate that part in a cell.", "known_error": "These weren't themselves checked against measurements. In 356 oxide cells both constants were a median 2% above those of a method in VASP, whose static constant erred by about 25% against measured oxides. That one was 1.6 to 1.8 times too high for five of nine films with much La or Zr, and only 0.4 to 0.6 of the four highest measured constants, those of Nb₂O₅, SrTa₂O₆, LaLuO₃ and a bismuth borate.", "electronic_dielectric_constant": 3.95, "static_dielectric_constant": 18.0, "mean_born_charges_e": {"Ba": 2.75, "O": -2.48, "Zr": 4.76}}, "run_times": ["r²SCAN+rVV10 relaxation, perturbation theory with a field and Allen–Feldman sums in our DFT code (100 atoms): 689 s on 16 vCPUs (AMD EPYC)."]}